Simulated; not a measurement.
{"subject": "Diffusion of one Cu adatom on Mo(110) with Si in a quarter of its top layer", "series": ["Adatoms on Mo(110) with Si in a quarter of its top layer, in which the adatom changes", "Cu adatoms on Mo(110), with a solute in a quarter of its top layer, in which the solute changes"], "substrate": "The cell has Mo₆₀Si₄ and one adatom, in 10.89 × 10.89 Å at 109°, and is 22.2 Å high. It was cut from the bcc crystal (a = 3.143 Å in r²SCAN+rVV10), with close-packed rows along x, and its lowest 32 atoms are held. The added element's arrangement is a chosen model, p(2×2), and wasn't compared with others, such as mixed, clustered or misfitted ones. The clean slab was relaxed in each semilocal method, also from one random shake, which found nothing lower by over 0.02 eV. No other reconstruction was tried, whatever the real face does.", "method": {"r²SCAN+rVV10": "Plane-wave PAW in the DFT code, with a cutoff of 450 eV (the middle of a smooth one), 3 × 3 k-points centred on Γ, Gaussian smearing of 0.15 eV extrapolated to zero, and a dipole correction. Sites and saddles were run without spin, unless a test of each found a lower magnetic state. Each site and saddle is converged to 0.03 eV/Å on DFT's own forces, and each saddle's DFT curvature along its path is negative or nearly zero, unless a doubt says otherwise. Forces had an SCF tolerance of 1e-6 eV an atom, which is looser than the default. Each energy had the default, and the program's search for lower electronic states.", "PBEsol": "Converged in the same way at its own lattice constant (-0.4%), with a cutoff of 420 eV. Its points began at r²SCAN+rVV10's, and it had no search of its own for other sites or paths.", "RPBE": "Converged in the same way at its own lattice constant (+1.0%), with a cutoff of 420 eV. r²SCAN+rVV10's points didn't give its barriers, so it had a search of its own, from those paths.", "search": "The learned potential PET-MAD-S v1.6.0 and then PET-OMat-S v1.0.0, corrected to this case's 28 r²SCAN+rVV10 points, proposed the structures. From 14 unlike places it found 3 sites and traced 5 paths between sites, and 6 exchanges with one surface atom, of which DFT followed the lowest if it came within about 0.6 eV of the hops. Every energy here is DFT's, but which sites a saddle joins, and the stability of each point in other directions, rest on that corrected potential.", "left_out": "The energies have no zero-point or thermal part, and no spin–orbit coupling. The cell is neutral, and the surface has no defects but those named."}, "known_errors": ["No measurement on a strained, capped, alloyed or partly covered metal was compared. Against 87 measured barriers on flat faces, mostly of metals, r²SCAN+rVV10's median error is 26% (0.08 eV), more often too high than too low, which misses our mark of 20%. Between cases that share an adatom or a substrate and differ by over 0.1 eV, it has the right order in 169 of 186 pairs, with a mean error of 47% of the mean difference. The measurements have errors too, and those of different laboratories sometimes differ severalfold. On the 67 that all three have, the median errors are 25% in r²SCAN+rVV10, 26% in PBEsol and 19% in RPBE.", "Against 26 measured adsorption energies of metal atoms, nearly all on metals, r²SCAN+rVV10's median error is 26% (0.53 eV; always guessing the measured median gives 15%), and it binds too strongly in 21. That misses our mark of 10%.", "A harder search from other starts, begun on another potential, was made for 24 random cases of this sort. It changed none of 31 barriers by over 0.03 eV, and 2 more had a value in only one of the searches. Rearranged structures are only met by chance, and it met one over 0.1 eV below the usual search's lowest in 1 of those cases. In one its lowest site was 1.6 eV (20%) higher.", "In 15 random cases on flat metals, two more layers with a finer k-mesh and more vacuum changed barriers by a mean of 0.01 eV (2% of their mean size) and at most 0.03 eV, and adsorption energies by a mean of 0.04 eV (1% or less of their mean size) and at most 0.14 eV. In 1 case the larger cell gave no barrier. In one more the two cells' lowest sites were unlike structures, 2.8 eV apart.", "In 11 random cases on flat metals, a wider cell changed barriers by a mean of 0.01 eV (3% of their mean size) and at most 0.07 eV, and adsorption energies by a mean of 0.04 eV (1% of their mean size) and at most 0.11 eV. In one more the two cells' lowest sites were unlike structures, 1.1 eV apart."], "meanings": "An adsorption energy is from the clean slab and the free atom, and is negative where the atom binds. A barrier for hopping is the highest saddle on the lowest route that was found from the adatom's lowest site to a copy of it, less that site's energy. A structure counts as rearranged, and not as a site, if an atom of the slab has left its place, or if the adatom lies over 2 Å below where it would touch the slab from above (by covalent radii). In an exchange the adatom takes a surface atom's place, and that atom becomes the adatom. Its barrier also counts from the lowest site.", "energies_eV": {"barrier for hopping, in the easiest direction": {"r²SCAN+rVV10": 0.404, "PBEsol": 0.396, "RPBE": 0.316}, "barrier for exchange with a surface atom": {"r²SCAN+rVV10": 0.799, "PBEsol": 0.827, "RPBE": 0.79}, "adsorption energy": {"r²SCAN+rVV10": -3.621, "PBEsol": -3.628, "RPBE": -2.79}}, "agreement_between_methods": ["The barrier for hopping spans 0.088 eV among these 3 methods, or 24% of their mean size.", "The adsorption energy spans 0.838 eV among these 3 methods, or 25% of their mean size.", "Of the easiest hop and exchange, the easiest hop is lower in r²SCAN+rVV10, PBEsol and RPBE.", "They agree on the sign of each energy that more than one of them gives."], "rates_per_second": {"about": "At 25, 100, 250 and 400 °C, for crossing one copy of that saddle from the site that its barrier counts from, by transition-state theory with no tunnelling or recrossing. Every method takes r²SCAN+rVV10's prefactors, which treat the adatom alone, on a held slab, as a quantum harmonic oscillator. The prefactors haven't been checked against measurements, and an error of 0.1 eV in a barrier changes a rate 49-fold at 25 °C and 5.6-fold at 400 °C.", "hopping, in the easiest direction": {"prefactor": "2.9e12, 2.8e12, 2.8e12, 2.8e12 (from vibrations of 2.2, 4.0 and 5.1 THz at the site, and 2.9 and 5.4 THz across the saddle)", "r²SCAN+rVV10": "4.2e5, 9.9e6, 3.6e8, 2.7e9", "PBEsol": "5.8e5, 1.3e7, 4.3e8, 3.1e9", "RPBE": "1.3e7, 1.5e8, 2.6e9, 1.2e10", "fastest_over_slowest": "31, 15, 7, 4.6"}, "exchange with a surface atom": {"prefactor": "2.9e12, 2.8e12, 2.8e12, 2.8e12 (assumed to be that for hopping in the easiest direction, so these rates may be tenfold off or more)", "r²SCAN+rVV10": "8.9e-2, 4.6e1, 5.7e4, 3.0e6", "PBEsol": "3.0e-2, 1.9e1, 3.1e4, 1.8e6", "RPBE": "1.3e-1, 6.1e1, 7.0e4, 3.4e6", "fastest_over_slowest": "4.2, 3.2, 2.3, 1.9"}}, "routes_in_r²SCAN+rVV10": {"barrier for hopping, in the easiest direction": "Routes of this height span the whole plane. On the corrected potential one of them has 3 moves, of 2.5, 1.1 and 2.2 Å, and advances by (-5.5, 0.0) Å.", "barrier for exchange with a surface atom": "On the corrected potential the Si atom that is pushed out ends 2.7 Å from where the adatom was."}, "sites_and_saddles_in_r²SCAN+rVV10": {"lowest site": {"place": "0.2 Å from a long bridge (the lattice's own site)", "nearest_neighbours_A": "1 Si at 2.28, 1 Mo at 2.55, 2 Mo at 2.73", "height_over_the_clean_slab's_outermost_atom_A": 1.6, "most_displaced_atom_of_the_slab": "Si, by 0.21 Å", "adatom's_Bader_charge_e": -0.32, "adatom's_Hirshfeld_moment_muB": 0.0, "change_in_the_work_function_eV": -0.04, "atoms_around_the_adatom_A": "Cu 0.00 0.00 0.00; Si -0.90 -1.27 -1.67; Mo 1.13 1.59 -1.64; Mo -1.66 1.45 -1.61; Mo 1.92 -1.08 -1.61; Mo 0.14 0.19 -3.75; Mo -3.55 -1.12 -1.63; Mo 0.13 -3.72 -1.63"}, "saddle of the hop": {"energy_over_the_lowest_site_eV": 0.404, "place": "0.2 Å from a short bridge", "nearest_neighbours_A": "1 Mo at 2.48, 1 Mo at 2.51", "height_over_the_clean_slab's_outermost_atom_A": 1.99, "most_displaced_atom_of_the_slab": "Mo, by 0.08 Å", "adatom's_Bader_charge_e": -0.19, "adatom's_Hirshfeld_moment_muB": 0.0, "change_in_the_work_function_eV": -0.19, "adatom's_rough_share_of_the_motion_along_the_path": 0.98, "atoms_around_the_adatom_A": "Cu 0.00 0.00 0.00; Mo -0.24 1.34 -2.07; Mo 0.70 -1.34 -2.01; Si -2.04 -1.32 -1.99; Mo 2.50 1.24 -2.01; Mo -2.95 1.27 -2.01; Si 3.41 -1.32 -1.99"}, "saddle of the exchange": {"energy_over_the_lowest_site_eV": 0.799, "nearest_neighbours_A": "1 Si at 2.16, 1 Mo at 2.52, 2 Mo at 2.55, 1 Mo at 2.96", "height_over_the_clean_slab's_outermost_atom_A": 0.8, "most_displaced_atom_of_the_slab": "Si, by 1.34 Å, with its neighbours 1 Cu at 2.16, 1 Mo at 2.44, 2 Mo at 2.49 Å", "adatom's_Bader_charge_e": -0.51, "adatom's_Hirshfeld_moment_muB": 0.0, "change_in_the_work_function_eV": 0.16, "adatom's_rough_share_of_the_motion_along_the_path": 0.6, "atoms_around_the_adatom_A": "Cu 0.00 0.00 0.00; Si 1.25 1.76 -0.09; Mo -1.37 -1.93 -0.86; Mo 1.50 -1.89 -0.84; Mo -2.28 0.79 -0.84; Mo -0.32 -0.46 -2.91; Mo 3.44 0.84 -0.80; Mo -0.36 3.53 -0.80; Mo 2.34 -0.42 -2.92; Mo -1.18 2.07 -2.92; Mo 1.51 2.13 -2.90"}, "end of the exchange": {"nearest_neighbours_A": "1 Si at 2.20, 1 Mo at 2.49, 2 Mo at 2.64, 1 Mo at 2.81, 1 Mo at 2.85, 2 Mo at 2.98", "height_over_the_clean_slab's_outermost_atom_A": -0.05, "most_displaced_atom_of_the_slab": "Si, by 1.88 Å, with its neighbours 1 Cu at 2.20, 1 Mo at 2.45, 2 Mo at 2.56 Å", "place": "in the place of the atom that it pushed out", "adatom's_Bader_charge_e": -0.56, "adatom's_Hirshfeld_moment_muB": 0.0, "change_in_the_work_function_eV": 0.09, "atoms_around_the_adatom_A": "Cu 0.00 0.00 0.00; Si 1.02 1.44 1.32; Mo -0.72 -1.01 -2.16; Mo 1.13 -2.38 0.00; Mo -2.62 0.27 0.00; Mo -1.62 -2.30 -0.04; Mo 1.14 1.62 -2.05; Mo -0.67 2.90 0.07; Mo 2.96 0.34 0.07; Mo 1.96 -0.94 -2.06; Mo -1.54 1.54 -2.06; Mo 2.22 3.14 0.02; Mo 0.27 -3.58 -2.09; Mo -3.47 -0.94 -2.09"}}, "in_the_other_searches": {"RPBE": {"lowest site": {"place": "0.2 Å from a long bridge (the lattice's own site)", "nearest_neighbours_A": "1 Si at 2.35, 1 Mo at 2.60, 2 Mo at 2.80", "size_of_the_adatom's_moment_muB": 0.0}, "saddle of the easiest hop": {"place": "0.2 Å from a short bridge", "nearest_neighbours_A": "1 Si at 2.31, 1 Mo at 2.51", "size_of_the_adatom's_moment_muB": 0.0}}}, "clean_surface": {"work_function_eV": {"r²SCAN+rVV10": 4.55, "PBEsol": 4.55, "RPBE": 4.28}, "top_layer's_d_band_centre_from_the_Fermi_level_eV": {"r²SCAN+rVV10": {"Mo": -0.2}}}, "free_atom": {"moment_muB": {"r²SCAN+rVV10": 1.0, "PBEsol": 1.0, "RPBE": 1.0}}, "run_times": ["r²SCAN+rVV10 relaxation of a bulk metal in the DFT code (1 atoms): 9 s on 8 vCPUs (AMD EPYC).", "r²SCAN+rVV10 relaxation of a clean slab (64 atoms): 413 s on 16 vCPUs (AMD EPYC).", "search for sites and paths on the learned potential PET-MAD-S v1.6.0 (65 atoms): 261 s on 8 vCPUs (Intel Xeon).", "r²SCAN+rVV10 single points that steer the search in the DFT code, 4 runs (65 atoms): 59 to 304 s each on 16 vCPUs (AMD EPYC, Intel Xeon).", "search for sites and paths on the learned potential PET-OMat-S v1.0.0, corrected to the DFT points so far, 5 runs (65 atoms): 192 to 396 s each on 8 vCPUs (AMD EPYC).", "r²SCAN+rVV10 points that settle a minimum, and its search for lower states, in the DFT code, 2 runs (65 atoms): 457 to 1,492 s each on 16 vCPUs (AMD EPYC, Intel Xeon).", "r²SCAN+rVV10 points that settle a saddle, and its search for lower states, in the DFT code, 3 runs (65 atoms): 461 to 600 s each on 16 vCPUs (AMD EPYC).", "r²SCAN+rVV10 single point of a clean slab, with the search for lower states, in the DFT code (64 atoms): 351 s on 16 vCPUs (AMD EPYC).", "r²SCAN+rVV10 states of a free atom in the DFT code (1 atoms): 31 s on 8 vCPUs (AMD EPYC).", "r²SCAN+rVV10 single points for the adatom's vibrations in the DFT code, 2 runs (65 atoms): 193 to 199 s each on 16 vCPUs (AMD EPYC).", "PBEsol relaxation of a bulk metal in the DFT code (1 atoms): 7 s on 8 vCPUs (AMD EPYC).", "PBEsol relaxation of a clean slab, 2 runs (64 atoms): 28 to 189 s each on 16 vCPUs (AMD EPYC).", "PBEsol single point of a clean slab, with the search for lower states, in the DFT code (64 atoms): 167 s on 16 vCPUs (AMD EPYC).", "PBEsol states of a free atom in the DFT code (1 atoms): 11 s on 8 vCPUs (AMD EPYC).", "PBEsol points that settle a minimum, and its search for lower states, in the DFT code (65 atoms): 164 s on 16 vCPUs (AMD EPYC).", "PBEsol points that settle a saddle, and its search for lower states, in the DFT code, 3 runs (65 atoms): 260 to 511 s each on 16 vCPUs (AMD EPYC, AMD EPYC 9755).", "RPBE relaxation of a bulk metal in the DFT code (1 atoms): 7 s on 8 vCPUs (AMD EPYC).", "RPBE relaxation of a clean slab, 2 runs (64 atoms): 25 to 212 s each on 16 vCPUs (AMD EPYC).", "RPBE single point of a clean slab, with the search for lower states, in the DFT code (64 atoms): 278 s on 16 vCPUs (AMD EPYC).", "RPBE states of a free atom in the DFT code (1 atoms): 11 s on 8 vCPUs (AMD EPYC).", "RPBE points that settle a minimum, and its search for lower states, in the DFT code, 2 runs (65 atoms): 233 to 274 s each on 16 vCPUs (AMD EPYC).", "RPBE points that settle a saddle, and its search for lower states, in the DFT code, 4 runs (65 atoms): 272 to 628 s each on 16 vCPUs (AMD EPYC, Intel Xeon).", "RPBE single points that steer the search in the DFT code, 3 runs (65 atoms): 65 to 242 s each on 16 vCPUs (AMD EPYC)."]}